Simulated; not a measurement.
{"formula": "NbMoSe4", "space_group": "P-6m2", "property": "relaxed structure and formation energy", "method": {"name": "r²SCAN+rVV10", "program": "dft", "known_error": "On layered crystals in our tests, it missed measured formation enthalpies by 0.08 eV per atom and volumes by 1.9% on average. Its competing phases and elements may have used any of our builds. Put on one zero, their energies agreed within 0.13 meV per atom in nine of ten, but about one magnetic run in fifty ended in another state."}, "notes": ["A learned potential took the relaxation's first steps, and DFT finished it. No distortion of lower symmetry was looked for, except any that an order of spins or orbitals brings, so the crystal may be unstable against one.", "The hull is built from a list of measured and predicted phases of these elements, in the same method. Most of those were relaxed by a learned potential and then loosely by DFT, which in a few left the potential's cell as it was.", "In our tests the cohesive energies of 22 transition metals missed by 0.4 eV per atom on average, and a compound carries its elements' errors in proportion.", "A label such as Se1 counts that element's sites, in the structure's order.", "Through its 6 Se, Nb shares edges with 6 Nb. Through its 6 Se, Mo shares edges with 6 Mo.", "The formation energy is relative to bcc Nb, bcc Mo and trigonal Se.", "Our list of phases has no other structure of this formula, so none was compared.", "The relaxed crystal is itself among the listed phases, one from the Materials Project.", "r²SCAN+rVV10 can give a metal moments that are too large, or that the real one lacks, and can choose the wrong order."], "caution": "Some of these results are doubtful; see the notes after them.", "values": {"formation_energy_eV_per_atom": -0.864, "energy_above_hull_meV_per_atom": 17, "cohesive_energy_eV_per_atom": 4.79, "band_gap_eV": 0.0, "states_at_fermi_level_per_eV_per_atom": 0.12, "unenhanced_sommerfeld_coefficient_mJ_per_K2_per_mol_of_atoms": 0.28, "density_g_per_cm3": 6.51, "volume_Å3_per_atom": 21.45, "magnetic_order": "antiferromagnetic", "kind_of_order_is_decided_in_this_method": true, "net_moment_μB_per_formula_unit": 0.0, "dimensions_of_bonding": 2, "is_polar": false, "nearest_neighbours_Å": {"Mo–Se": 2.55, "Nb–Se": 2.59}, "neighbours": {"Nb": "6 Se at 2.59 Å and 6 Nb at 3.39 Å [NbSe₆ trigonal prism]", "Mo": "6 Se at 2.55 Å [MoSe₆ trigonal prism]", "Se1": "3 Nb at 2.59 Å", "Se2": "3 Mo at 2.55 Å"}, "shortest_distances_of_other_pairs_Å": {"Mo–Mo": 3.39}, "lowest_mixture_of_other_formulas": [{"formula": "NbSe2", "space_group": "P6_3/mmc", "share_of_atoms": 0.5, "formation_energy_eV_per_atom": -1.009, "structure_is_from": "the Materials Project"}, {"formula": "MoSe2", "space_group": "R3m", "share_of_atoms": 0.5, "formation_energy_eV_per_atom": -0.754, "structure_is_from": "the Materials Project"}], "energy_above_that_mixture_meV_per_atom": 17}, "structure": {"cell": {"a": 3.391, "c": 12.922}, "sites": [["Nb", "1a", 0, 0, 0], ["Mo", "1b", 0, 0, 0.5], ["Se", "2h", "1/3", "2/3", 0.131], ["Se", "2i", "2/3", "1/3", 0.3741]], "relaxed_in": "r²SCAN+rVV10", "before_relaxation": {"source": "a calculated one from the Materials Project", "space_group": "P-6m2", "cell": {"a": 3.412, "c": 13.442}, "sites": [["Nb", "1a", 0, 0, 0], ["Mo", "1b", 0, 0, 0.5], ["Se", "2h", "1/3", "2/3", 0.1264], ["Se", "2i", "2/3", "1/3", 0.3791]]}}, "notes_on_the_results": {"notes": ["The states at the Fermi level are averaged over about 0.1 eV. Its bands overlap so little that this average may be what gives it most of them, so they and the Sommerfeld coefficient are only rough.", "The strongest bonds, judged by their lengths, form layers, and the shortest contact between those is Se–Se at 3.70 Å.", "In its magnetic order, a distortion shifts atoms by up to 0.01 Å, which is averaged out in the structure that is given.", "It has no gap, as the valence and conduction bands overlap, by at least 0.07 eV.", "Its bands, in r²SCAN+rVV10, touch or overlap only slightly, and that functional can close a real gap."]}, "run_times": {"relaxation_and_ground_state": ["r²SCAN+rVV10 single point, 8 runs: from 6 s (6 atoms, 432 k-points, light settings) to 3.7 min (12 atoms, 216 k-points, spin-polarised, light settings) on 4 vCPUs, summing to 12 min.", "r²SCAN+rVV10 single point, 2 runs (24 atoms, spin-polarised, light settings): 36 s (108 k-points) and 78 s (144 k-points) on 16 vCPUs.", "r²SCAN+rVV10 relaxation (6 atoms, 363 k-points, spin-polarised, 7 steps): 89 s on 4 vCPUs (Intel Xeon Platinum 8175M).", "r²SCAN+rVV10 relaxation, 4 runs (spin-polarised): from 21 s (6 atoms, 900 k-points, 6 steps) to 99 s (24 atoms, 256 k-points, 2 steps) on 16 vCPUs (AMD EPYC), summing to 3.4 min.", "r²SCAN+rVV10 single point (24 atoms, 108 k-points, spin-polarised, light settings): 17 min on 4 vCPUs (Intel Xeon Platinum 8488C).", "r²SCAN+rVV10 single point with band energies, 3 runs (24 atoms, 256 k-points, spin-polarised): from 63 s (bands at 16 k-points) to 3.3 min (bands at 107 k-points) on 16 vCPUs, summing to 6.3 min.", "Together these used 5.1 vCPU-hours."]}}